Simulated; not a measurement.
{"formula": "Sr2NpO5(OH)", "space_group": "P1", "property": "refractive index and optical absorption", "method": {"name": "r²SCAN with spin–orbit coupling, by independent particles, with the shift that would give HSE06's gap without the coupling, and without excitons, local fields or phonons", "program": "dft", "known_error": "In our tests it missed 15 measured gaps of compounds of Tl, Pb or Bi by 0.4 eV on average, mostly too low, and eight refractive indices were 4% too high."}, "notes": ["Each transition is smeared by 0.1 eV, which limits how well an onset is placed.", "The remaining notes are on the crystal's structure and ground state.", "Where empty 5f levels set the gap, that in r²SCAN can be far narrower than a hybrid functional's, and we haven't tested it against measurement.", "With spin–orbit coupling a gap in r²SCAN is usually too narrow, so it needn't be nearer the real one than the gap without."], "caution": "Some of these results are doubtful; see the notes after them.", "structure": {"cell": {"a": 4.736, "b": 6.139, "c": 6.278, "alpha": 106.01, "beta": 106.05, "gamma": 112}, "sites": [["Sr", "1a", 0, 0, 0], ["Sr", "1a", 0.1212, 0.4147, 0.6512], ["Np", "1a", 0.5611, 0.6912, 0.3125], ["O", "1a", 0.015, 0.9482, 0.3873], ["O", "1a", 0.1232, 0.4652, 0.2736], ["O", "1a", 0.4119, 0.8122, 0.0564], ["O", "1a", 0.4512, 0.3837, 0.0179], ["O", "1a", 0.6436, 0.0335, 0.633], ["O", "1a", 0.7257, 0.6002, 0.5895], ["H", "1a", 0.4255, 0.0278, 0.5912]], "relaxed_in": "r²SCAN", "starting_structure": "a calculated one from the Alexandria database"}, "values": {"refractive_index_at_long_wavelengths": 1.95, "electronic_permittivity": 3.81, "refractive_index_at_589_nm": 2.02, "refractive_index_at_589_nm_by_polarisation": {"at 32° from a": 1.94, "at 51° from b": 2.06, "at 37° from c": 2.07}, "birefringence_at_long_wavelengths": 0.133, "birefringence_at_589_nm": 0.134, "abbe_number": 14, "onset_of_direct_absorption_at_1_per_μm_eV": 2.79, "onset_above_band_gap_eV": 0.04, "onset_of_direct_absorption_at_10_per_μm_eV": 4.03, "direct_absorption_at_589_nm_per_μm": 0, "efficiency_of_an_ideal_solar_cell_0.5_μm_thick_by_direct_absorption_percent": 6.3}, "ground_state": {"method": "r²SCAN", "program": "dft", "energy_above_hull_meV_per_atom": 76, "magnetic_order": "none"}, "notes_on_the_results": {"notes": ["Every transition is moved up by 1.64 eV, which without the coupling would make the least direct gap 3.11 eV, as in HSE06. The coupling narrows r²SCAN's least direct gap by 0.32 eV, to 1.15 eV, which the shift makes 2.79 eV. It narrows r²SCAN's band gap by 0.34 eV, and the same change turns the 3.09 eV in HSE06 into 2.75 eV.", "The polarisations' onsets lie close together: their spread, from where one reaches 1 per μm to where all do, is 0.08 eV.", "Up to 10 eV, the mean ε₂, smoothed by 0.1 eV, has 5 peaks, of which the lowest in energy and the most prominent are 1.2 at 4.1 eV, 2.8 at 4.9 eV, 3.4 at 7.4 eV and 3.7 at 9.7 eV.", "Sunlight (AM1.5G) offers 3.6 mA/cm² above the band gap of 2.75 eV, of which a film 500 nm thick on a mirror, with no reflection at its front, absorbs 2.8. With only the radiative loss of a perfect absorber with that gap, a film's efficiency would be 6.3%. That is as uncertain as the absorption near the edge.", "Without the coupling, by the same functional and shift, absorption would reach 1 per μm at 3.11 eV, which is 0.02 eV above its band gap of 3.09 eV; the spread between polarisations would be 0.55 eV; the index at 589 nm would be 2.02; the Abbe number would be 18.0; a film's efficiency would be 2.9%.", "With an empty 5f shell, the real absorption can begin far under HSE06's gap. UO₃'s begins about 1 eV under it (Wei et al., Chem. Sci. 16, 6744, 2025), and uranyl salts absorb from 2.5 eV (Skrodzki et al., Sci. Rep. 8, 11629, 2018), though our HSE06 gives UO₂F₂ a gap of 5.0 eV. The shift exceeds the unshifted direct gap with the coupling, so the strength of the absorption near the edge is uncertain. r²SCAN misplaces the f levels of Np, so the transitions from or to them are unreliable."]}, "run_times": {"this_property": ["r²SCAN single point (10 atoms, 72 k-points): 17 s on 4 vCPUs (Intel Xeon).", "HSE06 single point with band energies (10 atoms, 112 k-points, bands at 5 k-points): 3.5 min on 16 vCPUs (Intel Xeon).", "r²SCAN+SOC single point with band energies (10 atoms, 72 k-points, with a search for the band edges over many further k-points): 2.9 min on 16 vCPUs (Intel Xeon).", "r²SCAN+SOC single point with independent-particle optics (10 atoms, 80 k-points, 2,160-point k-mesh for the optics, 108 empty bands): 20 min on 32 vCPUs (Intel Xeon).", "r²SCAN single point with independent-particle optics (10 atoms, 80 k-points, 2,160-point k-mesh for the optics, 54 empty bands): 3.0 min on 16 vCPUs (Intel Xeon).", "r²SCAN single point with independent-particle optics (10 atoms, 120 k-points, 54 empty bands, k·p interpolation between the k-points): 9.1 min on 4 vCPUs (Intel Xeon).", "Together these used 14 vCPU-hours."]}}